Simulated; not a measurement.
{"formula": "C14H16", "space_group": "P-1", "property": "band gap", "method": {"name": "HSE06, without phonons or spin–orbit coupling, but for the values that name the coupling", "program": "dft", "known_error": "In our tests on crystals of molecules or rare-gas atoms, HSE06's gap was 2 to 4.6 eV narrower than our G₀W₀'s and 3.8 narrower than one measured band gap, though 0.3 above one edge of absorption."}, "notes": ["Coordinates of k are in the reciprocal axes of the conventional cell."], "structure": {"cell": {"a": 6.227, "b": 8.431, "c": 10.402, "alpha": 67.51, "beta": 81.26, "gamma": 74.58}, "sites": [["C", "2i", 0.0127, 0.1172, 0.1277], ["C", "2i", 0.0033, 0.2522, 0.1673], ["C", "2i", 0.146, 0.8231, 0.3846], ["C", "2i", 0.2228, 0.2508, 0.206], ["C", "2i", 0.2403, 0.9971, 0.1399], ["C", "2i", 0.2442, 0.3318, 0.3085], ["C", "2i", 0.2669, 0.8047, 0.2522], ["C", "2i", 0.2621, 0.8978, 0.4342], ["C", "2i", 0.3006, 0.4212, 0.1566], ["C", "2i", 0.2918, 0.2824, 0.7968], ["C", "2i", 0.3429, 0.4015, 0.6491], ["C", "2i", 0.3807, 0.0822, 0.197], ["C", "2i", 0.4647, 0.9302, 0.3355], ["C", "2i", 0.5073, 0.7742, 0.287], ["H", "2i", -0.0164, 0.7953, 0.424], ["H", "2i", 0.1264, 0.9059, 0.9084], ["H", "2i", 0.1432, 0.6445, 0.8301], ["H", "2i", 0.0912, 0.3926, 0.3532], ["H", "2i", 0.1864, 0.5414, 0.0986], ["H", "2i", 0.1524, 0.2208, 0.8142], ["H", "2i", 0.2297, 0.7092, 0.2171], ["H", "2i", 0.2378, 0.4192, 0.5683], ["H", "2i", 0.2108, 0.9411, 0.5219], ["H", "2i", 0.3118, 0.9863, 0.0399], ["H", "2i", 0.3148, 0.3189, 0.8823], ["H", "2i", 0.3807, 0.266, 0.3777], ["H", "2i", 0.4001, 0.5179, 0.6353], ["H", "2i", 0.395, 0.0522, 0.6243], ["H", "2i", 0.4753, 0.4138, 0.1227], ["H", "2i", 0.5258, 0.1122, 0.1269]], "relaxed_in": "r²SCAN+rVV10", "starting_structure": "a measured one from the Crystallography Open Database"}, "values": {"band_gap_eV": 5.38, "gap_type": "indirect", "valence_top_at": "zone-boundary point k = (0, 0.5, 0.5)", "conduction_bottom_at": "zone-boundary point k = (0.5, 0, 0)", "least_direct_gap_eV": 5.44, "least_direct_gap_at": "Γ", "band_gap_with_spin_orbit_eV": 5.38}, "ground_state": {"method": "r²SCAN+rVV10", "program": "dft", "energy_above_hull_meV_per_atom": 224, "band_gap_eV": 4.44, "magnetic_order": "none"}, "notes_on_the_results": {"notes": ["Spin–orbit coupling doesn't change the gap in r²SCAN on this structure, and so is taken not to change HSE06's.", "The remaining notes are on the crystal's structure and ground state.", "Its volume ends 8% smaller than in the measured structure from which it began. The calculation leaves out thermal and zero-point expansion."]}, "run_times": {"this_property": ["HSE06 single point with band energies (60 atoms, 12 k-points, bands at 6 k-points): 35 s on 16 vCPUs (Intel Xeon).", "r²SCAN single point, 2 runs (60 atoms): 7 s (24 k-points) and 10 s (96 k-points) on 16 vCPUs.", "r²SCAN single point with band energies, 2 runs (60 atoms, 24 k-points): 15 s (bands at 39 k-points) and 28 s (bands at 90 k-points) on 16 vCPUs (Intel Xeon).", "r²SCAN+SOC single point with band energies (60 atoms, 24 k-points, with a search for the band edges over many further k-points): 11 s on 16 vCPUs (AMD EPYC).", "Together these used 28 vCPU-minutes.", "Of these, the runs added for a study of the band edges with spin–orbit coupling (methods run: r²SCAN, r²SCAN+SOC) used 19 vCPU-minutes.", "A calculation may also rest on runs that weren't added for it."]}}